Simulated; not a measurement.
{"formula": "Sc6Cu5Si", "space_group": "Cmmm", "property": "orbital make-up of the electronic states", "method": {"name": "r²SCAN, with Löwdin's projections of the states", "program": "our DFT code", "known_error": "In our tests on 61 crystals, our DFT code and VASP agreed within 0.05 eV on a centre and 1 point on a share nine times in ten, but another choice of orbitals often changes a share by 10 to 60% of itself, and typically moves a centre by 0.1 eV, or by 0.3 for an early metal's d and 0.7 for a metal's p."}, "notes": ["Our DFT code projects the states on free atoms' orbitals, made orthogonal by Löwdin's method, and our own script averages over energy, so counts and shares are approximate.", "A shell's centre is the mean energy of the middle 80% of its filled states, over all its element's atoms, and its marks are the means around their 10% and 90% points. Its count includes its share of the bonds, so a formally empty shell has one too.", "Energies are from the Fermi level, and states are counted down to −12 eV, or −17 for Sc 3d and Si 3p. A shell may have gaps between its marks, so its centre is a mean and needn't be a level. Weight in a distant band can pull a mark far out, and the centre too.", "Densities of states are of both spins, and are converged to about 5%, except beside narrow peaks and in dips. Those at the Fermi level are averaged over about 0.1 eV, so beside a steep edge they take in its tail.", "The rest of the states lies in shells that aren't named, such as most elements' outer s, or in no orbital, as between the atoms. Most metals' empty p shells aren't projected on, so their neighbours' counts and shares take in part of that weight.", "The d shell of Sc is wide enough to take in part of the neighbours' states, so its weight in the filled states and at the Fermi level can be too high."], "structure": {"cell": {"a": 4.576, "b": 13.766, "c": 6.508}, "sites": [["Sc", "4k", 0, 0, 0.248], ["Sc", "8n", 0, 0.3322, 0.2472], ["Cu", "2b", 0.5, 0, 0], ["Cu", "4i", 0, 0.1651, 0], ["Cu", "4j", 0, 0.1695, 0.5], ["Si", "2c", 0.5, 0, 0.5]], "relaxed_in": "r²SCAN", "starting_structure": "a calculated one from the Alexandria database"}, "values": {"filled_shells": {"Sc 3d": {"electrons_per_atom": 1.9, "centre_eV": -2.03, "lower_mark_eV": -4.3, "upper_mark_eV": -0.3}, "Cu 3d": {"electrons_per_atom": 9.7, "centre_eV": -3.37, "lower_mark_eV": -3.9, "upper_mark_eV": -2.7}, "Si 3p": {"electrons_per_atom": 3.5, "centre_eV": -2.81, "lower_mark_eV": -4.9, "upper_mark_eV": -0.9}}, "states_at_the_fermi_level_per_eV_per_atom": 0.58, "mean_states_per_eV_per_atom_in_ranges_from_the_fermi_level": {"−1.5 to 0 eV": 0.56, "−0.3 to 0 eV": 0.58, "0 to 0.3 eV": 0.69, "0 to 1.5 eV": 0.88}, "shares_at_the_fermi_level_percent": {"Sc 3d": 66, "Cu 3d": 7, "Si 3p": 3, "the rest": 23}, "states_at_the_fermi_level_per_eV_per_atom_of_its_element": {"Sc 3d": 0.77, "Cu 3d": 0.1, "Si 3p": 0.19}}, "ground_state": {"method": "r²SCAN", "program": "our DFT code", "energy_above_hull_meV_per_atom": 30, "magnetic_order": "none"}, "notes_on_the_results": {"notes": ["Within 1.5 eV of the Fermi level the density of states, per eV and atom and averaged over about 0.1 eV, is highest (1.51) at +0.55 eV. It stays above half of that from +0.23 to +0.72 eV. Within 1.5 eV of the Fermi level it is lowest (0.28) at +0.85 eV."]}, "run_times": {"this_property": ["Our DFT code, r²SCAN single point with density of states (12 atoms, 384 k-points, 2,250-point k-mesh for the density of states): 48 s on 16 vCPUs (AMD EPYC)."]}}